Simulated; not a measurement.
{"formula": "Sn3O4", "space_group": "P4_2/mbc", "property": "point defect", "of": {"defect": "O vacancy", "site": ["O", "8g", 0.3314, 0.8314, 0.25]}, "method": {"name": "DD-RSH-CAM supercell at one k-point, with the atoms held where r²SCAN left them after a search in PBEsol, and corrected for its size", "program": "VASP 6.6.1, with our DFT code for the band gap and the permittivities, and pydefect 0.10.1 for the correction", "known_error": "Seven anion vacancies' levels were 0.2 eV from measured ones on average."}, "notes": ["The remaining notes are on the crystal's structure and ground state.", "The gap in r²SCAN is typically 20 to 30% too narrow, by our tests."], "caution": "Some of these results are doubtful; see the notes after them.", "structure": {"cell": {"a": 8.678, "c": 6.222}, "sites": [["Sn", "4d", 0, 0.5, 0.25], ["Sn", "8h", 0.1482, 0.1657, 0], ["O", "8g", 0.3314, 0.8314, 0.25], ["O", "8h", 0.1002, 0.6246, 0]], "relaxed_in": "r²SCAN", "starting_structure": "a guess, made by putting other elements into another crystal's structure, and relaxing or resizing it with learned potentials"}, "values": {"host_band_gap_eV": 2.91, "stable_charges": [2, 1, 0, -1, -2], "further_charges_may_be_stable": true, "transition_levels": [{"charges": "+2/+1", "above_valence_band_eV": 0.91, "below_conduction_band_eV": 1.99}, {"charges": "+1/0", "above_valence_band_eV": 1.05, "below_conduction_band_eV": 1.86}, {"charges": "0/-1", "above_valence_band_eV": 2.35, "below_conduction_band_eV": 0.56}, {"charges": "-1/-2", "above_valence_band_eV": 2.63, "below_conduction_band_eV": 0.28}]}, "ground_state": {"method": "r²SCAN", "program": "our DFT code", "energy_above_hull_meV_per_atom": 38, "magnetic_order": "none"}, "notes_on_the_results": {"notes": ["Charges from +2 to −2 were calculated, in a supercell of 56 atoms whose images lie 10.7 Å apart. There, at one mean-value k-point, away from Γ, VASP relaxed 16 defect structures with PBEsol, and then, with r²SCAN, the best at each charge that the defect held. A relaxation stops, often at its first step in the second functional, once it is predicted to gain under 4 meV more in the first or 8 meV in the second, and that gain is counted. One that runs out of steps may have up to 50 meV left. The size correction (after Kumagai and Oba) uses a static permittivity of 11.0 to 14.0 by axis. Of two sites it is on the one that is lowest at a charge of 0, by 0.10 eV in PBEsol. Its other charges were started only there, and on another site its levels may differ.", "VASP then ran DD-RSH-CAM on five of the defect's structures and on the perfect cell, with the atoms held. Those are the states that were stable in r²SCAN or might become so, and the hybrid hasn't tested any other charge. The valence-band top is the perfect cell's highest level, moved by r²SCAN's step from its k-point to the true top, and the gap of 2.9 eV is DD-RSH-CAM's by our DFT code. These values leave out spin–orbit coupling, which hardly changes the ground state's gap. DD-RSH-CAM's share of exact exchange falls from 100% at short range to 19% at long range, which is the inverse of the crystal's electronic permittivity, and is half way between at 0.4 Å.", "As the Fermi level rises through the gap, the defect's charge seems to go from +2 to +1, then 0, then −1, then −2. (+2/+1) lies 0.91 eV above the valence-band top and 1.99 eV below the conduction-band bottom. (+1/0) lies 1.05 eV above the valence-band top and 1.86 eV below the conduction-band bottom. (0/−1) lies 2.35 eV above the valence-band top and 0.56 eV below the conduction-band bottom. (−1/−2) lies 2.63 eV above the valence-band top and 0.28 eV below the conduction-band bottom.", "Counting from the valence-band top, the study from r²SCAN's energies, in HSE06's gap of 2.4 eV, has (+2/+1) at 0.54 eV; (+1/0) at 0.66 eV; (0/−1) at 1.99 eV; (−1/−2) at 2.27 eV. That puts (+2/+1) 1.81 eV, (+1/0) 1.69 eV, (0/−1) 0.36 eV and (−1/−2) 0.09 eV below HSE06's conduction-band bottom.", "At a charge of 0, its 3 nearest Sn (at first 2.07 to 2.13 Å away) move about 0.15 Å inwards. At a charge of −1, with one unpaired electron and 48% of the atoms' spin on two Sn, its 3 nearest Sn (at first 2.07 to 2.13 Å away) move by up to 0.4 Å inwards. At a charge of +1, with one unpaired electron and 52% of the atoms' spin on three Sn, its 3 nearest Sn (at first 2.07 to 2.13 Å away) move by up to 0.1 Å outwards and 0.2 Å inwards. At a charge of −2, its 3 nearest Sn (at first 2.07 to 2.13 Å away) move by up to 0.2 Å outwards and 0.7 Å inwards, and two Sn have formed a bond of 3.28 Å. At a charge of +2, its 3 nearest Sn (at first 2.07 to 2.13 Å away) move by up to 0.3 Å outwards and 0.2 Å inwards.", "That near the conduction-band bottom, and at so high a charge, (−1/−2) may not lie in the gap at all, given the error of the correction for the cell's size.", "The study in r²SCAN has these doubts, which the hybrid hasn't tested. A separate search, for the crystal's doping limits, found this defect lower, with a formation energy at the valence-band top of 5.36 eV at a charge of −2, though perhaps on another site. So a stable charge or a level may be missing or wrong here.", "The charge +1 is stable by only 0.07 eV, which is within this method's error, so it may not be stable at all. In our tests on nine oxides of Zn, Cd or main-group metals, DD-RSH-CAM's gap was always wider than the measured one, by 0.7 eV on average. So this gap may be too wide, and levels may lie nearer one edge or both than is given."]}, "run_times": {"this_property": ["Our DFT code, r²SCAN DFPT permittivity and Born charges with their ground state (28 atoms, 45 k-points, further k-points of its own for the field's response): 41 s on 16 vCPUs (AMD EPYC).", "Our DFT code, RPA@r²SCAN dielectric matrix at one q-point with its ground state (28 atoms, 2 k-points, 1,954 empty bands, 150 eV screening cutoff): 1.8 min on 16 vCPUs (AMD EPYC).", "Our DFT code, DD-RSH-CAM single point (28 atoms, 36 k-points): 3.4 min on 16 vCPUs (AMD EPYC).", "Our DFT code, DD-RSH-CAM's screened stand-in single point with band energies (28 atoms, 36 k-points, bands at 1 k-point): 3.3 min on 16 vCPUs (AMD EPYC).", "Our DFT code, r²SCAN single point (28 atoms, 24 k-points): 18 s on 4 vCPUs (AMD EPYC).", "Our DFT code, HSE06 single point with band energies (28 atoms, 36 k-points, bands at 1 k-point): 2.6 min on 16 vCPUs (AMD EPYC).", "Our DFT code, r²SCAN single point with band energies (28 atoms, 54 k-points, bands at 4 k-points): 30 s on 4 vCPUs (AMD EPYC).", "Our DFT code, r²SCAN DFPT Γ-point phonons, permittivity and Born charges with their ground state (28 atoms, 45 k-points, further k-points of its own for the field's response): 2.0 min on 16 vCPUs (AMD EPYC).", "pydefect, finite-size charge corrections, 20 runs: 2 s each on 4 vCPUs (Intel Xeon), summing to 40 s.", "Its runs, timed or not, include those on the perfect crystal, and the semilocal search for the defect's structures."]}}